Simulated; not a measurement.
{"formula": "AgI", "space_group": "F-43m", "property": "formation and cohesive energy", "units": {"formation energy": "eV per atom", "cohesive energy": "eV per atom"}, "notes": ["The measured volume is a single paper's, mostly at room temperature, and other papers' can differ from it by 1 or 2%.", "These energies are for 0 K, without zero-point motion, and without spin–orbit coupling unless their method names it.", "The starting structure is a measured one from the Crystallography Open Database, with 2 atoms in the primitive cell.", "A method without structure_from relaxed the crystal itself. Its time sums all of its runs on this crystal, with any search of magnetic orders. A method with structure_from starts from that ground state, whose runs its time leaves out, and so does one with relaxed_again_from, which then relaxes the crystal by its own method. Runs on elements and free atoms, which many crystals share, are mostly left out too. Machines differ, so like runs' times can differ severalfold. K-points are counted before symmetry."], "calculated": {"the local density approximation": [{"method": "LDA", "program": "dft", "notes": ["Its PAW files were made for PBE, and in tests two programs' LDA formation energies typically differed by 0.01 eV per atom, and by 0.02 in oxides."], "values": {"formation energy": -0.15}, "volume_above_measured_percent": -6.7, "vCPU_hours": 0.012, "longest_run": "LDA relaxation (2 atoms, 5×5×5 k-mesh, 5 steps): 3 s on 4 vCPUs (AMD EPYC)"}], "GGAs": [{"method": "BLYP", "program": "dft", "values": {"formation energy": -0.351}, "volume_above_measured_percent": 15.4, "vCPU_hours": 0.03, "longest_run": "BLYP relaxation (2 atoms, 5×5×5 k-mesh, 7 steps): 15 s on 4 vCPUs (Intel Xeon)"}, {"method": "PBE", "program": "dft", "values": {"formation energy": -0.274}, "volume_above_measured_percent": 6.1, "vCPU_hours": 0.014, "longest_run": "PBE single point (2 atoms, 5×5×5 k-mesh, spin-polarised): 4 s on 4 vCPUs (Intel Xeon)"}, {"method": "PBEsol", "program": "dft", "values": {"formation energy": -0.193}, "volume_above_measured_percent": -2.1, "vCPU_hours": 0.013, "longest_run": "PBEsol relaxation (2 atoms, 5×5×5 k-mesh, 7 steps): 3 s on 4 vCPUs (AMD EPYC)"}, {"method": "revPBE", "program": "dft", "values": {"formation energy": -0.295}, "volume_above_measured_percent": 11.9, "vCPU_hours": 0.012, "longest_run": "revPBE relaxation (2 atoms, 5×5×5 k-mesh, 7 steps): 4 s on 4 vCPUs (AMD EPYC)"}, {"method": "RPBE", "program": "dft", "values": {"formation energy": -0.312}, "volume_above_measured_percent": 14.2, "vCPU_hours": 0.014, "longest_run": "RPBE single point (2 atoms, 5×5×5 k-mesh, spin-polarised): 4 s on 4 vCPUs (Intel Xeon)"}], "GGAs with dispersion forces": [{"method": "PBE+D3", "program": "dft", "values": {"formation energy": -0.15}, "volume_above_measured_percent": 0.2, "vCPU_hours": 0.016, "longest_run": "PBE+D3 relaxation (2 atoms, 5×5×5 k-mesh, 5 steps): 8 s on 4 vCPUs (Intel Xeon)"}, {"method": "revPBE+D3", "program": "dft", "values": {"formation energy": -0.071}, "volume_above_measured_percent": -0.9, "vCPU_hours": 0.021, "longest_run": "revPBE+D3 relaxation (2 atoms, 5×5×5 k-mesh, 6 steps): 11 s on 4 vCPUs (Intel Xeon)"}], "meta-GGAs": [{"method": "r²SCAN", "program": "dft", "values": {"formation energy": -0.308, "cohesive energy": 2.37}, "volume_above_measured_percent": 3.6, "vCPU_hours": 0.02, "longest_run": "r²SCAN relaxation (2 atoms, 5×5×5 k-mesh, 3 steps): 7 s on 4 vCPUs (Intel Xeon)"}, {"method": "r²SCAN+D3", "program": "dft", "values": {"formation energy": -0.253}, "volume_above_measured_percent": 1.3, "vCPU_hours": 0.016, "longest_run": "r²SCAN+D3 relaxation (2 atoms, 5×5×5 k-mesh, 6 steps): 4 s on 4 vCPUs (AMD EPYC)"}, {"method": "r²SCAN+D4", "program": "dft", "values": {"formation energy": -0.277}, "volume_above_measured_percent": 1.9, "vCPU_hours": 0.018, "longest_run": "r²SCAN+D4 relaxation (2 atoms, 5×5×5 k-mesh, 6 steps): 5 s on 4 vCPUs (AMD EPYC)"}, {"method": "r²SCAN+rVV10", "program": "dft", "values": {"formation energy": -0.246, "cohesive energy": 2.56}, "volume_above_measured_percent": 0.9, "vCPU_hours": 0.033, "longest_run": "r²SCAN+rVV10 relaxation (2 atoms, 5×5×5 k-mesh, 7 steps): 12 s on 4 vCPUs (AMD EPYC)"}, {"method": "r²SCAN+rVV10, corrected for spin–orbit coupling", "program": "dft", "structure_from": "r²SCAN+rVV10", "spin_orbit_shift_from": {"formation energy": "r²SCAN+rVV10+SOC"}, "values": {"formation energy": -0.231}, "vCPU_hours": 0.026, "longest_run": "r²SCAN+rVV10+SOC single point with band energies (2 atoms, 5×5×5 k-mesh, with a search for the band edges over many further k-points): 12 s on 4 vCPUs (AMD EPYC)"}, {"method": "r²SCAN, corrected for spin–orbit coupling", "program": "dft", "structure_from": "r²SCAN", "spin_orbit_shift_from": {"formation energy": "r²SCAN+SOC"}, "values": {"formation energy": -0.293}, "vCPU_hours": 0.018, "longest_run": "r²SCAN+SOC single point with band energies (2 atoms, 5×5×5 k-mesh, with a search for the band edges over many further k-points): 13 s on 4 vCPUs (Intel Xeon)"}], "hybrid functionals": [{"method": "B3LYP", "program": "dft", "values": {"formation energy": -0.472}, "volume_above_measured_percent": 13.0, "vCPU_hours": 0.1, "longest_run": "B3LYP relaxation (2 atoms, 4×4×4 k-mesh, 3 steps): 14 s on 16 vCPUs (AMD EPYC)"}, {"method": "HSE06", "program": "dft", "values": {"formation energy": -0.424}, "volume_above_measured_percent": 5.9, "vCPU_hours": 0.097, "longest_run": "HSE06 relaxation (2 atoms, 4×4×4 k-mesh, 3 steps): 10 s on 16 vCPUs (AMD EPYC)"}, {"method": "HSE06+D3", "program": "dft", "values": {"formation energy": -0.273}, "volume_above_measured_percent": -1.4, "vCPU_hours": 0.11, "longest_run": "r²SCAN+rVV10 relaxation (2 atoms, 5×5×5 k-mesh, 7 steps): 12 s on 4 vCPUs (AMD EPYC)"}, {"method": "HSEsol", "program": "dft", "values": {"formation energy": -0.364}, "volume_above_measured_percent": -0.2, "vCPU_hours": 0.1, "longest_run": "HSEsol relaxation (2 atoms, 4×4×4 k-mesh, 4 steps): 11 s on 16 vCPUs (AMD EPYC)"}, {"method": "PBE0", "program": "dft", "values": {"formation energy": -0.434}, "volume_above_measured_percent": 5.7, "vCPU_hours": 0.13, "longest_run": "PBE0 relaxation (2 atoms, 4×4×4 k-mesh, 3 steps): 17 s on 16 vCPUs (AMD EPYC)"}, {"method": "r²SCAN0", "program": "dft", "values": {"formation energy": -0.463}, "volume_above_measured_percent": 4.5, "vCPU_hours": 0.081, "longest_run": "r²SCAN0 relaxation (2 atoms, 4×4×4 k-mesh, 3 steps): 10 s on 16 vCPUs (AMD EPYC)"}, {"method": "r²SCANh", "program": "dft", "values": {"formation energy": -0.374}, "volume_above_measured_percent": 4.2, "vCPU_hours": 0.076, "longest_run": "r²SCAN relaxation (2 atoms, 5×5×5 k-mesh, 3 steps): 7 s on 4 vCPUs (Intel Xeon)"}, {"method": "HSE06, corrected for spin–orbit coupling", "program": "dft", "structure_from": "HSE06", "spin_orbit_shift_from": {"formation energy": "r²SCAN+SOC"}, "values": {"formation energy": -0.409}, "vCPU_hours": 0.064, "longest_run": "HSE06+SOC single point with band energies (2 atoms, 4×4×4 k-mesh, bands at 1 k-point): 11 s on 16 vCPUs (AMD EPYC)"}]}}